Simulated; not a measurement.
{"formula": "Nb3VIr4", "space_group": "P2/m", "property": "Mössbauer parameters", "of": {"nucleus": "193Ir"}, "method": {"name": "r²SCAN", "program": "dft", "known_error": "These runs use the DFT code's usual PAW data, as the ground state did."}, "notes": ["The hyperfine field rests on the calculated magnetic order, leaves out its orbital and dipolar parts, which can be as large, and isn't given as a value. It has hardly been tested at this nucleus, and may be several times off.", "Spin–orbit coupling is left out, which can move the gradients at and beside Ir. In our tests it moved some heavy elements' by next to nothing, and Bi's in Bi₂Se₃ by over half.", "The gradients are those of the magnetic state, whose order, uneven filling of the orbitals or slight distortion can give a site a gradient or an asymmetry that the structure's symmetry forbids.", "The remaining notes are on the crystal's structure and ground state.", "r²SCAN can give a metal moments that are too large, or that the real one lacks, and can choose the wrong order."], "caution": "The crystal's structure or ground state is in some doubt; see the notes after the results.", "values": {"sites": {"Ir1": {"isomer_shift_mm_per_s": 1.25, "quadrupole_splitting_mm_per_s": -0.92, "Vzz_1e21_V_per_m2": -5.84, "asymmetry": 0.35, "Vzz_axis": "along b (towards a neighbouring Ir)", "contact_hyperfine_field_T": null}, "Ir2": {"isomer_shift_mm_per_s": 1.05, "quadrupole_splitting_mm_per_s": 1.66, "Vzz_1e21_V_per_m2": 10.4, "asymmetry": 0.48, "Vzz_axis": "at 46° to its shortest bond (to Nb)", "contact_hyperfine_field_T": null}, "Ir3": {"isomer_shift_mm_per_s": 1.14, "quadrupole_splitting_mm_per_s": 1.0, "Vzz_1e21_V_per_m2": 6.45, "asymmetry": 0.19, "Vzz_axis": "at 48° to its shortest bond (to V)", "contact_hyperfine_field_T": null}}, "mean_isomer_shift_mm_per_s": 1.14}, "structure": {"cell": {"a": 4.763, "b": 2.839, "c": 9.333, "beta": 102.73}, "sites": [["Nb", "1a", 0, 0, 0], ["Nb", "2m", 0.2533, 0, 0.7471], ["V", "1g", 0.5, 0, 0.5], ["Ir", "1e", 0.5, 0.5, 0], ["Ir", "1f", 0, 0.5, 0.5], ["Ir", "2n", 0.2581, 0.5, 0.259]], "relaxed_in": "r²SCAN", "starting_structure": "a calculated one from the Alexandria database"}, "ground_state": {"method": "r²SCAN", "program": "dft", "energy_above_hull_meV_per_atom": 40, "magnetic_order": "ferromagnetic", "kind_of_order_is_decided_in_this_method": false}, "notes_on_the_results": {"notes": ["The parameters are for atoms at rest. Velocities are for the γ ray of 73 keV. The splitting has the sign of eQVzz, for the ground level's tabulated quadrupole moment Q of +751 mb (Stone, IAEA, INDC(NDS)-0833, 2021). A site's number counts its element's sites in the structure's order.", "At Ir1 the calculation gives a contact hyperfine field of +1.2 T, counted as positive along the crystal's net spin moment.", "At Ir2 the calculation gives a contact hyperfine field of −23.9 T, counted as positive along the crystal's net spin moment.", "At Ir3 the calculation gives a contact hyperfine field of −12.7 T, counted as positive along the crystal's net spin moment.", "By Löwdin's projections in the DFT code, Ir1's d orbitals hold 7.91 electrons, and dxy + dx²−y² − (dxz + dyz)/2 − dz² is 0.00, with z along the axis of Vzz; Ir2's d orbitals hold 7.93 electrons, and dxy + dx²−y² − (dxz + dyz)/2 − dz² is −0.02, with z along the axis of Vzz; Ir3's d orbitals hold 7.92 electrons, and dxy + dx²−y² − (dxz + dyz)/2 − dz² is −0.01, with z along the axis of Vzz. These counts move charge from anions to cations, so they compare only between sites with like neighbours, and to about 0.03 electron. A positive imbalance makes Vzz more positive, but uneven p orbitals, which aren't counted, often outweigh it.", "The isomer shift is against Ir metal, from the density at the nucleus by a straight line that is fitted to the measured shifts of 7 sites. So few sites make the known error itself unsure, and five of them are complex ions, which we calculated in salts of our own choice.", "The remaining notes are on the crystal's structure and ground state.", "The magnetic order is undecided, since the lowest states are too close to rank with confidence."]}, "run_times": {"this_property": ["r²SCAN single point with electric field gradients (8 atoms, 3,060 k-points, spin-polarised): 2.1 min on 16 vCPUs (Intel Xeon).", "r²SCAN single point with electric field gradients on a coarser k-mesh as a check (8 atoms, 1,584 k-points, spin-polarised): 88 s on 16 vCPUs (Intel Xeon).", "r²SCAN single point (8 atoms, 864 k-points, spin-polarised): 55 s on 16 vCPUs (AMD EPYC).", "Together these used 71 vCPU-minutes."]}}